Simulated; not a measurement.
{"formula": "Sr3Ag2Au3", "space_group": "Cmcm", "property": "plasma frequency and Fermi velocity", "method": {"name": "r²SCAN", "program": "The DFT code and BoltzTraP2 26.3.1", "known_error": "In our tests on 28 metals, its plasma frequencies missed the measured ones by 13% in the median and were mostly too high, most of all in the magnets Fe and FeSn, at 1.7 and 2.6 times the measured."}, "notes": ["BoltzTraP2 interpolated the bands from 1571 irreducible k-points. The sums over the Fermi surface are at 300 K, without spin–orbit coupling. The plasma frequency is Drude's, unscreened. All electrons are taken to have one mean free path λ, which isn't calculated. Correlations that make electrons heavier are left out."], "values": {"plasma_frequency_eV": 2.94, "rms_fermi_velocity_1e5_m_per_s": 5.51, "resistivity_times_mean_free_path_1e-16_ohm_m2": 32.6, "lowest_plasma_frequency_eV": 2.33, "highest_plasma_frequency_eV": 3.58, "resistivity_times_mean_free_path_along_best_axis_1e-16_ohm_m2": 22.5, "resistivity_times_mean_free_path_along_worst_axis_1e-16_ohm_m2": 52.0}, "structure": {"cell": {"a": 4.678, "b": 11.422, "c": 15.757}, "sites": [["Sr", "4c", 0, 0.1319, 0.25], ["Sr", "8f", 0, 0.4098, 0.1023], ["Ag", "8f", 0, 0.2898, 0.6006], ["Au", "4c", 0, 0.8451, 0.25], ["Au", "8f", 0, 0.1088, 0.0423]], "relaxed_in": "r²SCAN", "starting_structure": "a calculated one from the Alexandria database"}, "ground_state": {"method": "r²SCAN", "program": "dft", "energy_above_hull_meV_per_atom": 18, "magnetic_order": "none"}, "notes_on_the_results": {"notes": ["The plasma frequency is 3.58 eV along a, 2.78 along c and 2.33 along b, with a root mean square of 2.94. On their own k-mesh, these sums have 0.29 states per eV and atom at the Fermi level.", "The resistivity times λ is 22.5 × 10⁻¹⁶ Ω m² along a, 35.1 along c and 52.0 along b, with a harmonic mean of 32.6."]}, "run_times": {"this_property": ["r²SCAN single point with band energies, 11 runs (16 atoms, 120 k-points): from 16 s (bands at 42 k-points) to 2.2 min (bands at 320 k-points) on 16 vCPUs, summing to 13 min.", "BoltzTraP2, band interpolation and Boltzmann transport, 5 runs (16 atoms, 7 bands): from 3 s (42 irreducible k-points) to 14 s (1,571 irreducible k-points) on 4 vCPUs (Intel Xeon), summing to 29 s.", "Together these used 3.4 vCPU-hours."]}}